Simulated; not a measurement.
{"formula": "V0.5Mn0.5B2", "space_group": "P6/mmm", "property": "random alloy", "of": {"alloy": "V1-xMnxB2", "x": 0.5}, "method": {"name": "r²SCAN on a special quasirandom cell of 60 atoms, at 0 K and without the entropy of mixing", "program": "The DFT code, and icet 4.0 for the arrangement", "known_error": "We have no test on such alloys, and in our tests on eight alloys of two metals, the mixing energy missed the measured or fitted one by 17 meV per atom on average, and by 48 in Cu–Au."}, "notes": ["In our tests on metals, r²SCAN made strong magnets' moments 14% too large on average, and gave moments to many that have no magnetic order, which can also shift a mixing energy.", "The distances are means over each shared site's 12 nearest atoms."], "caution": "Some of these results are doubtful; see the notes after them.", "structure": {"cell": {"a": 2.994, "c": 3.034}, "sites": [[{"V": 0.5, "Mn": 0.5}, "1a", 0, 0, 0], ["B", "2d", "1/3", "2/3", 0.5]], "relaxed_in": "r²SCAN", "starting_structure": "one between the relaxed VB2 and MnB2, both begun in the structure of VB2, which is a measured one from the Crystallography Open Database"}, "values": {"mixing_energy_meV_per_atom": 32.3, "interaction_parameter_eV_per_shared_site": 0.388, "formation_energy_eV_per_atom": -0.523, "net_spin_moment_μB_per_atom": null, "mean_sizes_of_spin_moments_in_atomic_spheres_μB": {"Mn": 2.84, "V": 0.4}, "density_g_per_cm3": 5.26, "volume_Å3_per_atom": 7.85, "volume_above_vegards_law_percent": 0.5, "mean_nearest_neighbour_distances_Å": {"V–B": 2.3, "Mn–B": 2.3}}, "ground_state": {"method": "r²SCAN", "program": "dft", "energy_above_hull_meV_per_atom": 46}, "notes_on_the_results": {"notes": ["Among measured and predicted phases the hull is of VMnB3 (Cmcm), MnB4 (Pnnm) and VB2 (P6/mmm), and lies 14 meV per atom below the end members in this structure, from which the mixing energy is taken.", "The mixing energy takes the end members on the cell's own k-points, and would be 32.3 meV per atom with them on their usual meshes. In our tests on small cells of metals, the k-points left errors of up to 4 meV per atom in the mixing energy.", "The cell's spins were started in the antiferromagnetic order that was found for MnB2. No other start was tried, so a lower state may exist, and a real alloy's spins may be disordered. The mixing energy is taken from each end member's own lowest state, which for VB2 has no moments.", "The cell's net moment of 0.07 μB per atom doesn't count as a value, since it depends on how this one arrangement shares the atoms between the two directions of spin.", "The structure is the supercell's average, in VB2's symmetry, and the atoms lie up to 0.06 Å from its sites. A learned potential took the relaxation's first steps, and DFT finished it.", "The formation energy is relative to antiferromagnetic δ-Mn (lower in r²SCAN than its usual form), bcc V and α-rhombohedral B.", "Another structure of this formula, one from OQMD in space group P6/mmm, lies 23 meV per atom below the crystal. That structure has a formation energy of −0.545 eV per atom and 7.8 Å³ per atom, and is listed with 6 atoms in its primitive cell. On its own mesh of k-points, that structure's gap is zero in r²SCAN."]}, "run_times": {"this_property": ["r²SCAN single point, 9 runs: from 3 s (3 atoms, 8×8×8 k-mesh, spin-polarised) to 9 s (3 atoms, 4,320 k-points) on 4 vCPUs, summing to 42 s.", "r²SCAN relaxation, 2 runs (3 atoms): 6 s (1,764 k-points, 6 steps) and 13 s (22×22×22 k-mesh, 5 steps) on 4 vCPUs (Intel Xeon).", "r²SCAN single point with band energies (3 atoms, 13×13×13 k-mesh, bands at 632 k-points): 5 s on 4 vCPUs (AMD EPYC).", "The learned potential PET-OMat, first guess at the structure, which DFT may not use (3 atoms): 11 s on 4 vCPUs (AMD EPYC).", "r²SCAN single point, 12 runs: from 5 s (3 atoms, 12×12×12 k-mesh, light settings) to 27 s (6 atoms, 2,160 k-points, spin-polarised) on 4 vCPUs (Intel Xeon), summing to 2.5 min.", "r²SCAN single point (60 atoms, 216 k-points, spin-polarised): 7.4 min on 16 vCPUs (Intel Xeon).", "r²SCAN relaxation, 2 runs (spin-polarised): 12 s (6 atoms, 882 k-points, 6 steps) and 15 s (3 atoms, 1,911 k-points, 9 steps) on 4 vCPUs (Intel Xeon).", "r²SCAN relaxation, 4 runs (spin-polarised): from 8 s (6 atoms, 800 k-points, 7 steps) to 8.8 min (60 atoms, 100 k-points, 5 steps) on 16 vCPUs (Intel Xeon), summing to 9.4 min.", "r²SCAN single point with band energies, 2 runs (6 atoms, 2,048 k-points, spin-polarised): 7 s (bands at 330 k-points) and 9 s (bands at 1,046 k-points) on 16 vCPUs (Intel Xeon).", "r²SCAN single point with band energies, 2 runs (6 atoms, 2,048 k-points, spin-polarised): 13 s (bands at 38 k-points) and 13 s (bands at 40 k-points) on 4 vCPUs (Intel Xeon).", "The learned potential PET-OMat, relaxations of the shaken end members, with the choice of their supercell (60 atoms): 21 s on 4 vCPUs (AMD EPYC).", "icet and the learned potential PET-OMat, search for a special quasirandom structure, and its relaxation to start DFT from (60 atoms): 34 s on 4 vCPUs (AMD EPYC).", "Together these used 4.9 vCPU-hours.", "Its runs, timed or not, include those on its pure end members."]}}